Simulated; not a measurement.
{"material": "amorphous Zn₆₈Ge₁₉In₁₃ oxide", "nominal_atomic_percent": {"Ge": 8.43, "In": 5.76, "O": 55.65, "Zn": 30.16}, "how_its_cells_were_made": "The learned potential PET-MAD-S 1.6 cooled 6 melts of about 102 atoms (starting temperature 3000 to 3700 K) at 67 to 82 K/ps, with its pressure corrected to DFT's, to 45% of their starting temperature, and then to 300 K in a few ps. VASP, in r²SCAN+rVV10 without spin, then relaxed each glass's atoms and volume at 0 K. Springs kept the hot anions from pairing. So fast a quench leaves more disorder than a real glass has, and the composition may really crystallise or unmix.", "cells": 6, "density": {"method": "The volume that VASP's r²SCAN+rVV10 gave after the learned potential's quench.", "known_error": "It was 4% from the measured density (root mean square) in 45 oxide glasses and dense films.", "g_per_cm3": 5.53}, "thermal_conductivity": {"method": "Calculated by the harmonic theory of Allen and Feldman, in r²SCAN+rVV10 without spin, by our plane-wave PAW DFT code. That relaxed each cell's atoms again at its volume, to 0.003 eV/Å, and found its force constants by perturbation theory, at 500 eV and Γ. They were interpolated to 4×4×4 wavevectors, with the long-ranged forces of the Born charges. A mode's diffusivity sums its couplings to the others by the heat flux, and we gave that sum's delta function a Gaussian's standard deviation of 0.94 to 0.96 meV, which is four spacings of the lower half of the modes. The modes have Bose–Einstein statistics, and the structure is frozen at every temperature. Anharmonicity, the long free paths of sound waves, any electrons' heat and a film's interfaces are left out.", "known_error": "It usually reads low, and it failed its check on films. For about 55 bulk oxide glasses at room temperature, it gave a median 0.8 of the measured value, and 0.65 to 1.1 for eight in ten. About a quarter of those were measured as diffusivities, which we multiplied by our own heat capacities. For 19 oxide and nitride films the median was 0.8 too, but that range was 0.5 to 1.6, and it predicted the changes between one laboratory's films no better than assuming none. In–Zn and In–Ga–Zn oxides read 0.45 to 0.75, and no oxide of Hf or Zr could be checked. Other temperatures are nearly unchecked, and the cold values can be much lower still, as Si₃N₄'s was at 100 K.", "numerical_tests": "In tests on three to fourteen oxide cells each, other k-points, a higher cutoff or HSE06 moved the value at 300 K by under 2%. Twice the atoms moved Al₂O₃'s by 2%, and SiO₂'s by −1 ± 8%. VASP's force constants, with our own sum, agreed within 3% in two cells.", "at_300_k_w_per_m_k": 0.701, "its_standard_error_over_the_cells": 0.01, "by_cell_at_300_k_w_per_m_k": {"1": 0.682, "2": 0.74, "3": 0.658, "4": 0.694, "5": 0.722, "6": 0.71}, "thermal_diffusivity_at_300_k_mm2_per_s": 0.27, "by_temperature_w_per_m_k": {"100 K": 0.433, "150 K": 0.545, "200 K": 0.618, "250 K": 0.667, "300 K": 0.701, "400 K": 0.742, "500 K": 0.764, "600 K": 0.777}}, "minimum_thermal_conductivity": {"method": "Cahill and Pohl's formula, for comparison, with the speeds of sound from Voigt's averages of VASP's r²SCAN+rVV10 elastic constants. For those a learned potential proposed how the ions follow a strain.", "known_error": "For about 75 oxides and nitrides, the value at 300 K was a median 1.0 times the measured one, and 0.7 to 1.6 for eight in ten. Such cells' Young's moduli average about a fifth under the measured ones, so the speeds are probably a tenth low.", "longitudinal_and_transverse_speeds_km_per_s": [4.93, 2.47], "at_300_k_w_per_m_k": 0.92, "at_high_temperature_w_per_m_k": 1.0}, "thermodynamics": {"method": "Our harmonic sums over the same r²SCAN+rVV10 modes of our DFT code, at constant volume.", "known_error": "They weren't checked against measurements. They leave out anharmonicity, expansion, the glass transition and the configurational entropy.", "heat_capacity_j_per_g_k": {"100 K": 0.222, "150 K": 0.313, "200 K": 0.381, "250 K": 0.432, "300 K": 0.469, "400 K": 0.517, "500 K": 0.544, "600 K": 0.56}, "vibrational_entropy_at_300_k_j_per_k_and_mole_of_atoms": 22.5, "zero_point_energy_mev_per_atom": 62.9}, "vibrations": {"method": "Our sums over the same harmonic r²SCAN+rVV10 modes and Allen–Feldman diffusivities of our DFT code, with the cells pooled. A participation ratio is 1 where all atoms share a mode's energy equally.", "known_error": "They weren't checked against measurements. In four cells of various glasses, VASP's wavenumbers agreed within about 5 cm⁻¹ (root mean square). So small a cell describes the lowest band poorly, and overstates a localised mode's participation ratio.", "columns": ["per cent of the modes", "their mean diffusivity in mm²/s", "per cent of the conductivity at 300 K", "their mean participation ratio at Γ", "per cent of the infrared intensity at Γ, by the Born charges of every cell"], "by_wavenumber_per_cm": {"0 to 50": [2.2, 0.701, 7.2, 0.2, 0.3], "50 to 100": [10.6, 0.424, 21.0, 0.31, 1.1], "100 to 150": [13.4, 0.365, 22.6, 0.35, 2.5], "150 to 200": [9.9, 0.319, 14.1, 0.39, 3.5], "200 to 250": [8.0, 0.249, 8.6, 0.39, 4.3], "250 to 300": [6.9, 0.165, 4.7, 0.35, 5.6], "300 to 350": [6.2, 0.145, 3.5, 0.27, 7.3], "350 to 400": [5.6, 0.159, 3.2, 0.23, 11.5], "400 to 450": [5.7, 0.187, 3.6, 0.22, 15.0], "450 to 500": [5.7, 0.207, 3.7, 0.22, 12.7], "500 to 550": [6.0, 0.188, 3.2, 0.2, 8.7], "550 to 600": [5.0, 0.149, 2.0, 0.16, 5.2], "600 to 650": [4.0, 0.099, 0.9, 0.1, 4.5], "650 to 700": [3.4, 0.092, 0.7, 0.09, 5.0], "700 to 750": [2.9, 0.107, 0.6, 0.07, 5.9], "750 to 800": [3.1, 0.062, 0.3, 0.06, 3.9], "800 to 850": [1.4, 0.041, 0.1, 0.03, 2.1], "850 to 900": [0.1, 0.009, 0.0, 0.01, 0.2], "900 to 950": [0.1, 0.015, 0.0, 0.01, 0.2], "950 to 1000": [0.1, 0.013, 0.0, 0.01, 0.2]}}, "dielectric_response": {"method": "Perturbation theory in r²SCAN+rVV10 by our DFT code, on a shifted 2×2×2 mesh, with the ions' part from the harmonic modes at Γ. One soft mode can dominate that part in a cell, so these are medians over every cell.", "known_error": "These weren't themselves checked against measurements. In 356 oxide cells both constants were a median 2% above those of a method in VASP, whose static constant erred by about 25% against measured oxides. That one was 1.6 to 1.8 times too high for five of nine films with much La or Zr, and only 0.4 to 0.6 of the four highest measured constants, those of Nb₂O₅, SrTa₂O₆, LaLuO₃ and a bismuth borate.", "electronic_dielectric_constant": 3.98, "static_dielectric_constant": 12.7, "mean_born_charges_e": {"Ge": 3.34, "In": 3.19, "O": -1.98, "Zn": 2.11}}, "run_times": ["r²SCAN+rVV10 relaxation, perturbation theory with a field and Allen–Feldman sums in our DFT code, 6 runs (99 to 104 atoms): 560 to 804 s each on 16 vCPUs (AMD EPYC)."]}